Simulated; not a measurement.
{"material": "amorphous Al₆₀Hf₂₈Si₁₂ oxynitride with 30% N", "nominal_atomic_percent": {"Al": 24.21, "Hf": 11.3, "N": 17.89, "O": 41.75, "Si": 4.84}, "how_its_cells_were_made": "The learned potential PET-MAD-S 1.6 cooled 6 melts of about 100 atoms (starting temperature 3800 to 4500 K) at 84 to 99 K/ps, with its pressure corrected to DFT's, to 45% of their starting temperature, and then to 300 K in a few ps. VASP, in r²SCAN+rVV10 without spin, then relaxed each glass's atoms and volume at 0 K. Springs kept the hot anions from pairing. So fast a quench leaves more disorder than a real glass has, and the composition may really crystallise or unmix.", "cell": "Number 2 of 6. One cell's values scatter about the glass's.", "atoms_in_the_cell": {"Al": 24, "Hf": 12, "N": 18, "O": 43, "Si": 5}, "structure": {"method": "A learned potential's quench, last relaxed in r²SCAN+rVV10 by our DFT code.", "cubic_cell_side_angstrom": 10.624, "positions_angstrom": {"Al": [[8.4, 9.58, 5.0], [10.06, 3.1, 8.71], [0.23, 5.22, 10.19], [3.56, 4.81, 0.64], [9.25, 1.57, 5.78], [10.41, 8.48, 0.27], [2.4, 4.31, 8.93], [2.84, 1.04, 5.08], [8.2, 3.65, 0.66], [4.85, 5.18, 3.24], [5.63, 2.7, 2.03], [6.59, 0.06, 9.0], [2.51, 6.64, 6.86], [1.75, 5.61, 3.9], [9.72, 6.55, 4.3], [6.19, 5.95, 10.05], [1.24, 8.5, 2.98], [0.65, 1.33, 0.57], [10.56, 2.87, 2.75], [7.02, 2.45, 7.78], [6.26, 3.07, 5.16], [3.96, 7.61, 4.13], [7.04, 7.33, 4.35], [1.68, 1.45, 7.41]], "Hf": [[8.11, 0.38, 1.7], [3.49, 10.26, 1.88], [3.72, 1.75, 9.78], [0.66, 3.73, 5.69], [8.25, 5.13, 6.65], [4.99, 5.4, 6.65], [2.36, 9.19, 9.5], [5.9, 10.6, 4.25], [6.85, 8.04, 7.37], [10.62, 7.59, 8.1], [5.37, 7.94, 1.39], [9.56, 0.13, 8.38]], "N": [[2.02, 7.51, 8.37], [8.93, 9.31, 0.83], [2.96, 0.15, 8.22], [5.56, 7.04, 3.31], [9.09, 3.89, 2.27], [3.98, 3.88, 2.19], [6.87, 7.5, 0.12], [4.23, 1.59, 1.17], [6.67, 9.03, 5.46], [10.48, 2.06, 7.18], [1.42, 2.62, 1.55], [9.89, 5.26, 5.6], [5.36, 1.4, 8.39], [2.96, 8.97, 3.46], [0.22, 9.32, 9.18], [5.45, 9.85, 2.49], [7.95, 9.28, 8.7], [9.55, 10.36, 6.18]], "O": [[10.17, 2.32, 4.49], [1.2, 8.66, 1.23], [0.59, 4.64, 8.45], [1.11, 4.02, 3.73], [6.67, 10.22, 0.09], [4.7, 6.13, 0.51], [4.97, 4.41, 4.86], [6.73, 6.39, 5.89], [10.25, 6.85, 10.14], [1.84, 5.52, 5.66], [8.48, 3.63, 7.93], [7.94, 0.1, 3.71], [5.81, 2.0, 3.78], [7.43, 1.76, 6.07], [0.59, 6.86, 3.4], [4.4, 0.42, 5.82], [9.9, 1.22, 1.75], [3.94, 3.76, 9.88], [2.97, 1.32, 3.38], [2.4, 2.45, 6.05], [10.39, 1.48, 9.67], [7.7, 4.01, 4.79], [0.56, 8.2, 6.2], [2.12, 0.34, 0.17], [2.1, 2.56, 8.77], [8.79, 7.97, 4.61], [7.18, 2.15, 1.18], [5.9, 6.38, 8.29], [1.61, 0.08, 5.92], [3.25, 6.14, 3.33], [5.41, 9.52, 7.96], [3.86, 8.94, 0.33], [9.71, 3.89, 10.31], [8.65, 6.91, 7.58], [7.9, 1.26, 8.78], [6.14, 3.75, 6.93], [3.31, 5.18, 7.69], [3.97, 7.14, 5.9], [1.95, 5.14, 10.56], [0.23, 9.59, 3.93], [6.42, 4.34, 2.57], [8.17, 6.12, 3.43], [7.0, 4.48, 10.34]], "Si": [[7.93, 4.52, 3.24], [4.49, 0.19, 7.48], [0.4, 9.68, 5.53], [7.69, 8.89, 10.39], [2.99, 2.49, 2.12]]}}, "density": {"method": "The volume that VASP's r²SCAN+rVV10 gave after the learned potential's quench.", "known_error": "It was 4% from the measured density (root mean square) in 45 oxide glasses and dense films.", "g_per_cm3": 5.36}, "thermal_conductivity": {"method": "Calculated by the harmonic theory of Allen and Feldman, in r²SCAN+rVV10 without spin, by our plane-wave PAW DFT code. That relaxed the cell's atoms again at its volume, to 0.003 eV/Å, and found its force constants by perturbation theory, at 500 eV and Γ. They were interpolated to 4×4×4 wavevectors, with the long-ranged forces of the Born charges. A mode's diffusivity sums its couplings to the others by the heat flux, and we gave that sum's delta function a Gaussian's standard deviation of 1.4 meV, which is four spacings of the lower half of the modes. The modes have Bose–Einstein statistics, and the structure is frozen at every temperature. Anharmonicity, the long free paths of sound waves, any electrons' heat and a film's interfaces are left out.", "known_error": "It usually reads low, and it failed its check on films. For about 55 bulk oxide glasses at room temperature, it gave a median 0.8 of the measured value, and 0.65 to 1.1 for eight in ten. About a quarter of those were measured as diffusivities, which we multiplied by our own heat capacities. For 19 oxide and nitride films the median was 0.8 too, but that range was 0.5 to 1.6, and it predicted the changes between one laboratory's films no better than assuming none. In–Zn and In–Ga–Zn oxides read 0.45 to 0.75, and no oxide of Hf or Zr could be checked. Other temperatures are nearly unchecked, and the cold values can be much lower still, as Si₃N₄'s was at 100 K.", "at_300_k_w_per_m_k": 0.908, "along_x_y_and_z_at_300_k_w_per_m_k": [1.01, 0.848, 0.866], "by_temperature_w_per_m_k": {"100 K": 0.356, "150 K": 0.548, "200 K": 0.702, "250 K": 0.82, "300 K": 0.908, "400 K": 1.02, "500 K": 1.09, "600 K": 1.13}}, "dielectric_response": {"method": "Perturbation theory in r²SCAN+rVV10 by our DFT code, on a shifted 2×2×2 mesh, with the ions' part from the harmonic modes at Γ. One soft mode can dominate that part in a cell.", "known_error": "These weren't themselves checked against measurements. In 356 oxide cells both constants were a median 2% above those of a method in VASP, whose static constant erred by about 25% against measured oxides. That one was 1.6 to 1.8 times too high for five of nine films with much La or Zr, and only 0.4 to 0.6 of the four highest measured constants, those of Nb₂O₅, SrTa₂O₆, LaLuO₃ and a bismuth borate.", "electronic_dielectric_constant": 3.81, "static_dielectric_constant": 11.1, "mean_born_charges_e": {"Al": 2.84, "Hf": 4.46, "N": -2.52, "O": -2.13, "Si": 3.03}}, "run_times": ["r²SCAN+rVV10 relaxation, perturbation theory with a field and Allen–Feldman sums in our DFT code (102 atoms): 606 s on 16 vCPUs (AMD EPYC)."]}